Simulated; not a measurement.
{"formula": "PrAuPb", "space_group": "P6_3/mmc", "property": "electron–phonon coupling and superconductivity", "method": {"name": "An attempt at harmonic phonons and their coupling to the electrons by linear response in r²SCAN, without spin–orbit coupling", "program": "our DFT code", "known_error": "In our tests, several metals that have been made had an imaginary phonon in PBEsol, and of the 48 that didn't, three had one in r²SCAN."}, "notes": ["The remaining notes are on the crystal's structure and ground state.", "A real form can lie above another if it is made at high pressure or temperature. DFT can also misrank two forms, as r²SCAN puts rutile above anatase, and hcp Co above bcc.", "Pr is calculated as trivalent, with its 4f electrons held in the core, so their moment and levels are left out. Its PAW file is pslibrary's, regenerated with an added f projector that was set by agreement with VASP.", "The ground state's values with spin–orbit coupling are our DFT code's without it, plus the changes that VASP finds in r²SCAN, since our DFT code can't add it with our PAW files that hold 4f electrons in the core."], "values": {"electron_phonon_coupling_lambda": null, "superconducting_temperature_without_4f_moments_K": null}, "structure": {"cell": {"a": 4.817, "c": 8.023}, "sites": [["Pr", "2a", 0, 0, 0], ["Au", "2c", "1/3", "2/3", 0.25], ["Pb", "2d", "1/3", "2/3", 0.75]], "relaxed_in": "r²SCAN", "starting_structure": "a calculated one from the Materials Project"}, "ground_state": {"method": "r²SCAN", "program": "our DFT code", "energy_above_hull_meV_per_atom": 133, "magnetic_order_without_4f_moments": "none"}, "notes_on_the_results": {"notes": ["No value is given. In r²SCAN it has an imaginary harmonic phonon, of 9.8i meV at Γ. The crystal may distort, or be held by its atoms' own motion, or the functional may be wrong. In that phonon, Au has 52% of the atoms' mean square displacement and Pb 48%. That displacement is 100% along c. Of the mean square motion between Au and its nearest neighbours (Pb), nearly all is across the bonds. Spin–orbit coupling is left out, which may matter with Au and Pb.", "The remaining notes are on the crystal's structure and ground state.", "The crystal lies 133 meV per atom above another structure of this formula, one built by analogy with a form of GdAuPb, in space group F-43m."]}, "run_times": {"this_property": ["Our DFT code, r²SCAN single point, 2 runs (6 atoms): 7 s (75 k-points) and 19 s (600 k-points) on 4 vCPUs (Intel Xeon).", "Our DFT code, r²SCAN relaxation (6 atoms, 320 k-points, 4 steps): 21 s on 4 vCPUs (Intel Xeon).", "Our DFT code, r²SCAN DFPT electron–phonon coupling with its ground state, Boltzmann resistivity and Eliashberg equations, stopped early after an imaginary phonon (6 atoms, 144 k-points, 18-point q-mesh): 4.0 min on 16 vCPUs (Intel Xeon).", "Together these used 67 vCPU-minutes."]}}